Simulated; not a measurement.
{"formula": "Cs2MoO2S2", "space_group": "P2_1/c", "property": "band gap", "method": {"name": "HSE06, without phonons or spin–orbit coupling, but for the values that name the coupling", "program": "dft", "known_error": "In our tests on 25 oxides of early transition metals to which it gave 2 to 4 eV, HSE06 missed the measured gap, mostly an edge of absorption, by 0.4 eV on average, and was usually too wide."}, "notes": ["HSE06's band edges were sought on its k-mesh, at points where the ground state's bands lie at or near their edges, and where its own levels pointed to a narrower gap. So a place that symmetry doesn't fix is usually taken from those bands, and is only rough.", "Coordinates of k are in the reciprocal axes of the conventional cell."], "structure": {"cell": {"a": 7.014, "b": 8.845, "c": 14.189, "beta": 116.24}, "sites": [["Cs", "4e", 0.1563, 0.1953, 0.4495], ["Cs", "4e", 0.3418, 0.52, 0.6968], ["Mo", "4e", 0.2222, 0.7189, 0.4131], ["O", "4e", 0.151, 0.5411, 0.4396], ["O", "4e", 0.408, 0.7088, 0.3626], ["S", "4e", 0.0667, 0.1578, 0.6972], ["S", "4e", 0.366, 0.6544, 0.0638]], "relaxed_in": "r²SCAN+rVV10", "starting_structure": "a calculated one from the Materials Cloud three-dimensional crystals database, as copied in the data set Massive Atomic Diversity"}, "values": {"band_gap_eV": 3.34, "gap_type": "indirect, but nearly direct", "valence_top_at": "Γ", "conduction_bottom_at": "zone-boundary point k = (0.5, 0, 0)", "least_direct_gap_eV": 3.36, "least_direct_gap_at": "near k = (0.12, 0, −0.24)", "band_gap_with_spin_orbit_eV": 3.34}, "ground_state": {"method": "r²SCAN+rVV10", "program": "dft", "energy_above_hull_meV_per_atom": 7, "band_gap_eV": 2.69, "magnetic_order": "none"}, "notes_on_the_results": {"notes": ["Spin–orbit coupling doesn't change the gap in r²SCAN on this structure, and so is taken not to change HSE06's.", "The remaining notes are on the crystal's structure and ground state.", "The crystal lies 7 meV per atom above another structure of this formula, one from the Materials Project in space group C2/c."]}, "run_times": {"this_property": ["HSE06 single point with band energies (28 atoms, 18 k-points, bands at 7 k-points): 45 s on 32 vCPUs (AMD EPYC).", "r²SCAN single point (28 atoms, 18 k-points): 25 s on 4 vCPUs (AMD EPYC).", "r²SCAN single point (28 atoms, 48 k-points): 19 s on 16 vCPUs (AMD EPYC).", "r²SCAN single point with band energies, 2 runs (28 atoms, 18 k-points): 19 s (bands at 23 k-points) and 20 s (bands at 55 k-points) on 16 vCPUs (AMD EPYC).", "r²SCAN+SOC single point with band energies (28 atoms, 18 k-points, with a search for the band edges over many further k-points): 40 s on 16 vCPUs (AMD EPYC).", "Together these used 52 vCPU-minutes.", "Of these, the runs added for a study of the band edges with spin–orbit coupling (methods run: r²SCAN, r²SCAN+SOC) used 28 vCPU-minutes.", "A calculation may also rest on runs that weren't added for it."]}}